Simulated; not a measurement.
{"formula": "Co3NiSi8", "space_group": "Pm-3m", "property": "orbital make-up of the electronic states", "method": {"name": "r²SCAN, with Löwdin's projections of the states", "program": "our DFT code", "known_error": "In our tests on 61 crystals, our DFT code and VASP agreed within 0.05 eV on a centre and 1 point on a share nine times in ten, but another choice of orbitals often changes a share by 10 to 60% of itself, and typically moves a centre by 0.1 eV, or by 0.3 for an early metal's d and 0.7 for a metal's p."}, "notes": ["Our DFT code projects the states on free atoms' orbitals, made orthogonal by Löwdin's method, and our own script averages over energy, so counts and shares are approximate.", "A shell's centre is the mean energy of the middle 80% of its filled states, over all its element's atoms, and its marks are the means around their 10% and 90% points. Its count includes its share of the bonds, so a formally empty shell has one too.", "Energies are from the Fermi level, and states are counted down to −12 eV, or −17 for Si 3p. A shell may have gaps between its marks, so its centre is a mean and needn't be a level. Weight in a distant band can pull a mark far out, and the centre too.", "Densities of states are of both spins, and are converged to about 5%, except beside narrow peaks and in dips. Those at the Fermi level are averaged over about 0.1 eV, so beside a steep edge they take in its tail.", "The rest of the states lies in shells that aren't named, such as most elements' outer s, or in no orbital, as between the atoms. Most metals' empty p shells aren't projected on, so their neighbours' counts and shares take in part of that weight."], "values": {"filled_shells": {"Co 3d": {"electrons_per_atom": 8.1, "centre_eV": -2.36, "lower_mark_eV": -4.9, "upper_mark_eV": -0.9}, "Ni 3d": {"electrons_per_atom": 8.9, "centre_eV": -3.25, "lower_mark_eV": -5.2, "upper_mark_eV": -1.8}, "Si 3p": {"electrons_per_atom": 2.8, "centre_eV": -4.69, "lower_mark_eV": -9.7, "upper_mark_eV": -1.0}}, "states_at_the_fermi_level_per_eV_per_atom": 0.26, "mean_states_per_eV_per_atom_in_ranges_from_the_fermi_level": {"−1.5 to 0 eV": 0.59, "−0.3 to 0 eV": 0.32, "0 to 0.3 eV": 0.18, "0 to 1.5 eV": 0.14}, "shares_at_the_fermi_level_percent": {"Si 3p": 44, "Co 3d": 35, "Ni 3d": 5, "the rest": 15}, "states_at_the_fermi_level_per_eV_per_atom_of_its_element": {"Co 3d": 0.37, "Ni 3d": 0.15, "Si 3p": 0.17}}, "structure": {"cell": {"a": 5.324}, "sites": [["Co", "3c", 0, 0.5, 0.5], ["Ni", "1a", 0, 0, 0], ["Si", "8g", 0.2521, 0.2521, 0.2521]], "relaxed_in": "r²SCAN", "starting_structure": "an ordered model of a disordered alloy, made by putting other elements into a structure from the Materials Project or the Crystallography Open Database and relaxing it with the learned potential PET-OMat"}, "ground_state": {"method": "r²SCAN", "program": "our DFT code", "energy_above_hull_meV_per_atom": 0, "magnetic_order": "none"}, "notes_on_the_results": {"notes": ["Within 1.5 eV of the Fermi level the density of states, per eV and atom and averaged over about 0.1 eV, is highest (0.85) at −1.05 eV. Within 1.5 eV of the Fermi level it is lowest (0.099) at +1.25 eV."]}, "run_times": {"this_property": ["Our DFT code, r²SCAN single point with density of states (12 atoms, 7×7×7 k-mesh, 13×13×13 k-mesh for the density of states): 21 s on 4 vCPUs (AMD EPYC)."]}}